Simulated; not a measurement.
{"formula": "HfTi2Si", "space_group": "Cmcm", "property": "orbital make-up of the electronic states", "method": {"name": "r²SCAN, with Löwdin's projections of the states", "program": "our DFT code", "known_error": "In our tests on 61 crystals, our DFT code and VASP agreed within 0.05 eV on a centre and 1 point on a share nine times in ten, but another choice of orbitals often changes a share by 10 to 60% of itself, and typically moves a centre by 0.1 eV, or by 0.3 for an early metal's d and 0.7 for a metal's p."}, "notes": ["Our DFT code projects the states on free atoms' orbitals, made orthogonal by Löwdin's method, and our own script averages over energy, so counts and shares are approximate.", "A shell's centre is the mean energy of the middle 80% of its filled states, over all its element's atoms, and its marks are the means around their 10% and 90% points. Its count includes its share of the bonds, so a formally empty shell has one too.", "Energies are from the Fermi level, and states are counted down to −17 eV. A shell may have gaps between its marks, so its centre is a mean and needn't be a level. Weight in a distant band can pull a mark far out, and the centre too.", "Densities of states are of both spins, and are converged to about 5%, except beside narrow peaks and in dips. Those at the Fermi level are averaged over about 0.1 eV, so beside a steep edge they take in its tail.", "The rest of the states lies in shells that aren't named, such as most elements' outer s, or in no orbital, as between the atoms. Most metals' empty p shells aren't projected on, so their neighbours' counts and shares take in part of that weight.", "These states are calculated without spin–orbit coupling, which would split Hf 5d."], "structure": {"cell": {"a": 3.451, "b": 10.126, "c": 7.963}, "sites": [["Hf", "4c", 0, 0.0559, 0.25], ["Ti", "8f", 0, 0.3609, 0.0415], ["Si", "4c", 0, 0.7667, 0.25]], "relaxed_in": "r²SCAN", "starting_structure": "a calculated one from the Alexandria database"}, "values": {"filled_shells": {"Hf 5d": {"electrons_per_atom": 3.2, "centre_eV": -1.49, "lower_mark_eV": -4.5, "upper_mark_eV": -0.3}, "Ti 3d": {"electrons_per_atom": 2.9, "centre_eV": -1.21, "lower_mark_eV": -3.6, "upper_mark_eV": -0.2}, "Si 3p": {"electrons_per_atom": 3.2, "centre_eV": -2.84, "lower_mark_eV": -4.5, "upper_mark_eV": -0.9}}, "states_at_the_fermi_level_per_eV_per_atom": 0.85, "mean_states_per_eV_per_atom_in_ranges_from_the_fermi_level": {"−1.5 to 0 eV": 1.18, "−0.3 to 0 eV": 0.97, "0 to 0.3 eV": 0.83, "0 to 1.5 eV": 0.88}, "shares_at_the_fermi_level_percent": {"Ti 3d": 67, "Hf 5d": 21, "Si 3p": 4, "the rest": 8}, "states_at_the_fermi_level_per_eV_per_atom_of_its_element": {"Hf 5d": 0.73, "Ti 3d": 1.15, "Si 3p": 0.13}}, "ground_state": {"method": "r²SCAN", "program": "our DFT code", "energy_above_hull_meV_per_atom": 63, "magnetic_order": "none"}, "notes_on_the_results": {"notes": ["Within 1.5 eV of the Fermi level the density of states, per eV and atom and averaged over about 0.1 eV, is highest (1.84) at −0.70 eV. It stays above half of that from −1.18 to −0.12 eV. Within 1.5 eV of the Fermi level it is lowest (0.58) at +0.50 eV."]}, "run_times": {"this_property": ["Our DFT code, r²SCAN single point with density of states (8 atoms, 605 k-points, 3,600-point k-mesh for the density of states): 30 s on 16 vCPUs (AMD EPYC)."]}}